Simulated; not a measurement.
{"formula": "CaCoSi3", "space_group": "I4mm", "property": "Bader charges", "method": {"name": "r²SCAN, with Bader's analysis of the density", "program": "our DFT code", "known_error": "In our tests on over 100 crystals, our DFT code's and VASP's mean charges of an element differed by 0.01 e in the median, and by about 0.3 e at most, in perchlorates, where our DFT code's match a calculation with all the electrons."}, "notes": ["Sites are numbered by element in the order of the structure's list, and are given only where an element's atoms differ by 0.05 e or more.", "A Bader charge is not an oxidation state: in a salt it's usually smaller, and in an alloy it also counts how the atoms share the space.", "Our own script averages the atoms' charges, and gives any maximum of the density on a bond between two like atoms of a non-metal or metalloid to those atoms.", "Electrons between the atoms, as in an electride, count as an atom's unless the density has a maximum there.", "The remaining notes are on the crystal's structure and ground state.", "r²SCAN puts the magnetic metals Cr, Fe and Co too low in energy beside many of their compounds, so one that has been made can seem unstable, most of all where that element is among its competing phases."], "structure": {"cell": {"a": 4.021, "c": 9.707}, "sites": [["Ca", "2a", 0, 0, 0], ["Co", "2a", 0, 0, 0.3498], ["Si", "2a", 0, 0, 0.5797], ["Si", "4b", 0, 0.5, 0.2474]], "relaxed_in": "r²SCAN", "starting_structure": "a calculated one from the Open Quantum Materials Database"}, "values": {"mean_charges_e": {"Ca": 1.35, "Co": -1.03, "Si": -0.11}, "charges_of_unlike_sites_e": {"Si1": -0.49, "Si2": 0.08}, "mean_basin_volumes_Å3": {"Ca": 12.3, "Co": 15.8, "Si": 16.8}}, "ground_state": {"method": "r²SCAN", "program": "our DFT code", "energy_above_hull_meV_per_atom": 66, "magnetic_order": "none"}, "run_times": {"this_property": ["Our DFT code, r²SCAN single point with Bader charges (5 atoms, 1,125 k-points): 13 s on 4 vCPUs (AMD EPYC)."]}}